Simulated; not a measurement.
{"formula": "ZnP4", "space_group": "P4_12_12", "property": "large polarons", "method": {"name": "r²SCAN, by Fröhlich's model and Feynman's solution of it, from the band masses, the Born charges and the vibrations at Γ", "program": "dft", "known_error": "In our tests on six simple semiconductors and halides, the electrons' coupling lay within 20% of the value that follows from measurements in five (listed by Devreese, arXiv:cond-mat/0004497) and was half of it in CuCl (whose measured phonon we took from memory), and holes, edges of d or f bands and compounds of Pb, Bi or Po weren't tested."}, "notes": ["Masses are in electron masses, at the polar phonons' energy from each band edge, and α is the Fröhlich coupling. The model leaves out short-range forces, which can trap a carrier whatever its α.", "Here k is in the reciprocal vectors of the cell that is given.", "The remaining notes are on the crystal's structure and ground state.", "The gap in r²SCAN is typically 20 to 30% too narrow, by our tests."], "caution": "Some of these results are doubtful; see the notes after them.", "values": {"electron_frohlich_coupling": null, "electron_polaron_binding_meV": null, "electron_polaron_mass_m_e": null, "hole_frohlich_coupling": null, "hole_polaron_binding_meV": null, "hole_polaron_mass_m_e": null, "mean_longitudinal_polar_phonon_meV": null}, "structure": {"cell": {"a": 5.021, "c": 14.531}, "sites": [["Zn", "4a", 0.1969, 0.1969, 0], ["P", "8b", 0.0122, 0.8988, 0.1251], ["P", "8b", 0.0748, 0.6813, 0.799]], "relaxed_in": "r²SCAN", "starting_structure": "a calculated one from the Materials Project"}, "ground_state": {"method": "r²SCAN", "program": "dft", "energy_above_hull_meV_per_atom": 49, "magnetic_order": "none"}, "notes_on_the_results": {"notes": ["A vibration at Γ is imaginary, at 25i cm⁻¹, so the crystal would distort. That vibration's kinetic energy is 98% Zn.", "ε∞ is 13.05. What follows is for the undistorted crystal, and leaves out any vibration that stays imaginary with the long wave's own field. By the others, 1/ε∞ − 1/ε₀, as a mean over directions, is 0.0565. The longitudinal polar modes that screen most lie between 5 and 19 meV. One mean stands for them only roughly. Of all this, only ε∞ counts as a value.", "Electrons, at a point near k = (0.08, 0.08, 0): the conductivity mass is 0.83, and α uses ⟨√m⟩² = 0.85. Summed over the polar modes, α is 2.17, and with a mean phonon of 9 meV the length √(ħ/2mω) is 22.6 Å. The polaron is bound by 19.6 meV, and its mass is 1.3. At 0.21 Å⁻¹ from this edge the band is still within 0.04 eV of it, where even the heaviest fitted mass would put it 0.15 eV away. So the band is flatter along that way than the model takes it to be, or has another valley there, and these carriers' values are rough. None of these numbers for the electrons counts as a value, since the crystal would distort.", "Holes, at a point near k = (0.42, 0.42, 0): the conductivity mass is 0.58, and α uses ⟨√m⟩² = 0.70. Summed over the polar modes, α is 1.98, and with a mean phonon of 9 meV the length √(ħ/2mω) is 24.9 Å. The polaron is bound by 17.8 meV, and its mass is 0.96. With the band's anisotropy, the coupling is taken to add to the polaron's mass as α = 2.50 would in a round band. By direction and band, the masses run from about 0.29 to 2.4 or more, so one mass stands for them only roughly. None of these numbers for the holes counts as a value, since the crystal would distort, and since in r²SCAN another valley at Γ, or a flat stretch of the band, lies within 0.05 eV of their edge, and the model leaves that out.", "With so narrow a calculated gap, ε∞ and a light band's mass can be far off, and the polarons' values with them."]}, "run_times": {"this_property": ["r²SCAN DFPT Γ-point phonons, permittivity and Born charges with their ground state (20 atoms, 72 k-points, further k-points of its own for the field's response): 92 s on 16 vCPUs (AMD EPYC).", "r²SCAN DFPT Γ-point phonons with their ground state (20 atoms, 256 k-points): 2.6 min on 16 vCPUs (AMD EPYC).", "r²SCAN single point with band energies, 2 runs (20 atoms, 32 k-points, bands at 92 k-points): 21 to 22 s each on 16 vCPUs (AMD EPYC).", "r²SCAN single point with band energies, 4 runs (20 atoms, 32 k-points): from 10 s (bands at 1 k-point) to 14 s (bands at 10 k-points) on 4 vCPUs (AMD EPYC), summing to 49 s.", "Together these used 81 vCPU-minutes."]}}